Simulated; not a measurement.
{"formula": "Sc3ZrCo8", "space_group": "R3m", "property": "plasma frequency and Fermi velocity", "method": {"name": "r²SCAN", "program": "The DFT code and BoltzTraP2 26.3.1", "known_error": "In our tests on 28 metals, its plasma frequencies missed the measured ones by 13% in the median and were mostly too high, most of all in the magnets Fe and FeSn, at 1.7 and 2.6 times the measured."}, "notes": ["BoltzTraP2 interpolated the bands from 1030 irreducible k-points. The sums over the Fermi surface are at 300 K, without spin–orbit coupling. The plasma frequency is Drude's, unscreened. All electrons are taken to have one mean free path λ, which isn't calculated. Correlations that make electrons heavier are left out.", "These are the figures of the magnetic order that is given, and can change much with that order.", "The remaining notes are on the crystal's structure and ground state.", "r²SCAN puts the magnetic metals Cr, Fe and Co too low in energy beside many of their compounds, so one that has been made can seem unstable, most of all where that element is among its competing phases.", "r²SCAN can give a metal moments that are too large, or that the real one lacks, and can choose the wrong order."], "values": {"plasma_frequency_eV": 3.08, "rms_fermi_velocity_1e5_m_per_s": 2.23, "resistivity_times_mean_free_path_1e-16_ohm_m2": 13.9, "lowest_plasma_frequency_eV": 2.89, "highest_plasma_frequency_eV": 3.17, "resistivity_times_mean_free_path_along_best_axis_1e-16_ohm_m2": 13.2, "resistivity_times_mean_free_path_along_worst_axis_1e-16_ohm_m2": 15.6, "spin_polarisation_of_current_percent": 34}, "structure": {"cell": {"a": 4.88, "c": 23.907}, "sites": [["Sc", "3a", 0, 0, 0], ["Sc", "3a", 0, 0, 0.1242], ["Sc", "3a", 0, 0, 0.4977], ["Zr", "3a", 0, 0, 0.6233], ["Co", "3a", 0, 0, 0.3115], ["Co", "3a", 0, 0, 0.8112], ["Co", "9b", 0.1665, 0.8335, 0.8948], ["Co", "9b", 0.1667, 0.8333, 0.3945]], "relaxed_in": "r²SCAN", "starting_structure": "a calculated one from the Alexandria database"}, "ground_state": {"method": "r²SCAN", "program": "dft", "energy_above_hull_meV_per_atom": 7, "magnetic_order": "ferromagnetic"}, "notes_on_the_results": {"notes": ["The plasma frequency is 3.17 eV in the ab plane and 2.89 along c, with a root mean square of 3.08.", "The resistivity times λ is 13.2 × 10⁻¹⁶ Ω m² in the ab plane and 15.6 along c, with a harmonic mean of 13.9.", "The mean plasma frequency is 2.52 eV for the majority spin and 1.77 eV for the minority spin, which add in squares. In these sums the two spins have 0.28 and 0.72 states per eV and atom, with root-mean-square velocities of 3.45 and 1.51 × 10⁵ m/s. With one relaxation time, the current's spin polarisation is 34%, in favour of the majority spin."]}, "run_times": {"this_property": ["r²SCAN single point with band energies, 9 runs (12 atoms, 784 k-points, spin-polarised): from 37 s (bands at 58 k-points) to 1.7 min (bands at 343 k-points) on 16 vCPUs (AMD EPYC), summing to 11 min.", "BoltzTraP2, band interpolation and Boltzmann transport, 4 runs (12 atoms): from 6 s (19 bands, 58 irreducible k-points) to 14 s (20 bands, 1,030 irreducible k-points) on 4 vCPUs (AMD EPYC), summing to 35 s.", "Together these used 2.9 vCPU-hours."]}}